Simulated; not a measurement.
{"formula": "V11W2", "space_group": "R-3m", "property": "relaxed structure and formation energy", "method": {"name": "r²SCAN", "program": "dft", "known_error": "On magnetic metals in our tests, it missed measured formation enthalpies by 0.08 eV per atom and volumes by 2% on average. Its competing phases and elements may have used any of our builds. Put on one zero, their energies agreed within 0.13 meV per atom in nine of ten, but about one magnetic run in fifty ended in another state."}, "notes": ["A learned potential took the relaxation's first steps, and DFT finished it. No distortion of lower symmetry was looked for, except any that an order of spins or orbitals brings, so the crystal may be unstable against one.", "The values with spin–orbit coupling rest on a further run, with no atom moved and the spins started along c. All the others leave it out.", "The hull is built from a list of measured and predicted phases of these elements, in the same method. Most of those were relaxed by a learned potential and then loosely by DFT, which in a few left the potential's cell as it was.", "In our tests the cohesive energies of 22 transition metals missed by 0.4 eV per atom on average, and a compound carries its elements' errors in proportion.", "The states at the Fermi level are averaged over about 0.1 eV.", "A label such as V1 counts that element's sites, in the structure's order.", "The formation energy is relative to bcc V and bcc W.", "Our list of phases has no other structure of this formula, so none was compared.", "r²SCAN can give a metal moments that are too large, or that the real one lacks, and can choose the wrong order."], "caution": "Some of these results are doubtful; see the notes after them.", "structure": {"cell": {"a": 4.885, "c": 26.453}, "sites": [["V", "3a", 0, 0, 0], ["V", "6c", 0, 0, 0.1678], ["V", "6c", 0, 0, 0.457], ["V", "18h", 0.1653, 0.8347, 0.7435], ["W", "6c", 0, 0, 0.3518]], "relaxed_in": "r²SCAN", "before_relaxation": {"source": "a calculated one from the Open Quantum Materials Database", "space_group": "R-3m", "cell": {"a": 4.893, "c": 26.041}, "sites": [["V", "3a", 0, 0, 0], ["V", "6c", 0, 0, 0.1679], ["V", "6c", 0, 0, 0.4587], ["V", "18h", 0.1655, 0.8345, 0.7446], ["W", "6c", 0, 0, 0.3523]]}}, "values": {"formation_energy_eV_per_atom": 0.021, "energy_above_hull_meV_per_atom": 56, "cohesive_energy_eV_per_atom": 5.16, "band_gap_eV": 0.0, "states_at_fermi_level_per_eV_per_atom": 0.59, "unenhanced_sommerfeld_coefficient_mJ_per_K2_per_mol_of_atoms": 1.38, "density_g_per_cm3": 8.46, "volume_Å3_per_atom": 14.02, "magnetic_order": "ferrimagnetic", "kind_of_order_is_decided_in_this_method": false, "net_moment_μB_per_formula_unit": 0.37, "formation_energy_with_spin_orbit_eV_per_atom": 0.026, "band_gap_with_spin_orbit_eV": 0.0, "states_at_fermi_level_with_spin_orbit_per_eV_per_atom": 0.59, "dimensions_of_bonding": 3, "is_polar": false, "nearest_neighbours_Å": {"V–V": 2.28, "V–W": 2.78}, "neighbours": {"V1": "6 V at 2.48 Å and 6 W at 2.86 Å [icosahedron]", "V2": "15 V at 2.73 to 3.05 Å", "V3": "13 V (1 at 2.28 and 12 at 2.74 to 3.05 Å) and 1 W at 2.78 Å", "V4": "9 V at 2.42 to 2.79 Å and 3 W (1 at 2.88 and 2 at 2.89 Å) [icosahedron]", "W": "13 V at 2.78 to 2.89 Å and 3 W at 2.98 Å"}, "lowest_mixture_of_other_formulas": [{"formula": "V9W", "space_group": "P2_1/m", "share_of_atoms": 0.769, "formation_energy_eV_per_atom": -0.027, "structure_is_by_analogy": true}, {"formula": "V2W", "space_group": "P-3m1", "share_of_atoms": 0.231, "formation_energy_eV_per_atom": -0.06, "structure_is_from": "Alexandria"}], "energy_above_that_mixture_meV_per_atom": 56}, "notes_on_the_results": {"notes": ["The magnetic order is undecided, since the lowest states are too close to rank with confidence."]}, "run_times": {"relaxation_and_ground_state": ["The learned potential PET-OMat, first guess at the structure, which DFT may not use (13 atoms): 9 s on 4 vCPUs (Intel Xeon).", "r²SCAN single point (13 atoms, 50 k-points, spin-polarised): 2.1 min on 4 vCPUs (AMD EPYC).", "r²SCAN relaxation, 2 runs (256 k-points, spin-polarised): 29 s (13 atoms, 6 steps) and 64 s (26 atoms, 4 steps) on 16 vCPUs (AMD EPYC).", "r²SCAN single point, 10 runs (13 atoms, light settings): from 7 s (196 k-points) to 27 s (196 k-points, spin-polarised) on 4 vCPUs (AMD EPYC), summing to 2.7 min.", "r²SCAN single point, 7 runs (spin-polarised): from 15 s (13 atoms, 196 k-points, light settings) to 34 s (26 atoms, 128 k-points, light settings) on 16 vCPUs, summing to 2.8 min.", "r²SCAN single point with band energies (13 atoms, 512 k-points, bands at 150 k-points, spin-polarised): 26 s on 16 vCPUs (AMD EPYC).", "r²SCAN single point with density of states (13 atoms, 108 k-points, 864-point k-mesh for the density of states, spin-polarised): 14 s on 16 vCPUs (AMD EPYC).", "r²SCAN+SOC single point with density of states (13 atoms, 108 k-points, 864-point k-mesh for the density of states): 39 s on 16 vCPUs (AMD EPYC).", "Together these used 1.8 vCPU-hours."]}}